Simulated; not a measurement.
{"series": "Permittivity and gap: rutile TiO₂ with 2 Al for Ti and 1 O vacancy in 8 formula units, in the lowest arrangement found, as a (101) film under biaxial strain", "what_changes": "the strain", "about": "These values are gathered from the members' own records, and the series may have further members that aren't given here. A pair of members is compared in the methods that have both. The methods disagree on it if two put it in opposite orders, each by more than any stated margin, and it's otherwise too close to tell if one is within that margin. Signs are counted likewise. A percentage is null where the mean size is within the margin. Agreement between methods doesn't show that they're right.", "quantities": [{"quantity": "1000 over the static permittivity normal to the film", "methods_and_checks": ["DFT in VASP at 0 K, in small ordered cells, from structures that the learned potential PET-MAD proposed. Each functional has its own relaxations. A ferroelectric cell's permittivity is that of one frozen domain. So a dopant or strain that makes it more polar can lower it here, and yet raise it at room temperature, by bringing the Curie point nearer. No such permittivity has a check against measurements. Of the checks against measurements that bear on such cells, r²SCAN+rVV10 passed 1 and missed 4, as the members' records say. It missed the check of changes with doping and alloying. A doped cell is one arrangement in one shape of cell, either of which can decide the sign of a change. Undoped rutile TiO₂ is much too soft here. Its permittivity in r²SCAN+rVV10 is about 270 along a and 440 along c, against a measured 90 and 167 at room temperature, and 115 and 251 at 4 K (Samara and Peercy). So it probably turns polar too readily with strain or dopants. In PBEsol even the stress-free crystal distorts, by its vibration at (½, ½, ¼), which the real one doesn't."], "members": [{"member": "−2%", "note": "As the cell repeats, its added Al atoms form endless sheets of sites under 4.7 Å apart. By formal charges, its ions' shifts give a polarisation in µC/cm² of 10.3 in r²SCAN+rVV10, 11.6 in PBEsol and 9.7 in the LDA.", "r²SCAN+rVV10": 17.5, "PBEsol": 15.6, "LDA": 17.5}, {"member": "−1%", "note": "As the cell repeats, its added Al atoms form endless sheets of sites under 4.7 Å apart. By formal charges, its ions' shifts give a polarisation in µC/cm² of 11.2 in r²SCAN+rVV10, 12.5 in PBEsol and 10.4 in the LDA.", "r²SCAN+rVV10": 17.3, "PBEsol": 15.3, "LDA": 17.3}, {"member": "0%", "note": "As the cell repeats, its added Al atoms form endless sheets of sites under 4.7 Å apart. By formal charges, its ions' shifts give a polarisation in µC/cm² of 12.4 in r²SCAN+rVV10, 13.7 in PBEsol and 11.5 in the LDA.", "r²SCAN+rVV10": 17.0, "PBEsol": 14.9, "LDA": 17.1}, {"member": "+1%", "note": "As the cell repeats, its added Al atoms form endless sheets of sites under 4.7 Å apart. By formal charges, its ions' shifts give a polarisation in µC/cm² of 13.8 in r²SCAN+rVV10, 15 in PBEsol and 12.7 in the LDA.", "r²SCAN+rVV10": 16.6, "PBEsol": 14.4, "LDA": 16.6}, {"member": "+2%", "note": "As the cell repeats, its added Al atoms form endless sheets of sites under 4.7 Å apart. By formal charges, its ions' shifts give a polarisation in µC/cm² of 15.3 in r²SCAN+rVV10, 16.6 in PBEsol and 14.2 in the LDA. Its own record lists a doubt.", "r²SCAN+rVV10": 15.9, "PBEsol": 13.7, "LDA": 16.0}], "agreement": {"margin": 0.4, "all methods": {"on_each_member's_sign": {"agree": 5, "disagree": 0}, "on_each_pair's_order": {"agree": 6, "disagree": 0, "too_close_to_tell": 4}}, "PBEsol against r²SCAN+rVV10": {"on_each_member's_sign": {"agree": 5, "disagree": 0}, "on_each_pair's_order": {"agree": 7, "disagree": 0, "too_close_to_tell": 3}, "mean_difference": -2.08, "mean_absolute_difference_as_percent_of_the_mean_size": 12.3, "mean_absolute_difference_in_changes_between_members_as_percent_of_their_mean_size": 20.5}, "LDA against r²SCAN+rVV10": {"on_each_member's_sign": {"agree": 5, "disagree": 0}, "on_each_pair's_order": {"agree": 6, "disagree": 0, "too_close_to_tell": 4}, "mean_difference": 0.04, "mean_absolute_difference_as_percent_of_the_mean_size": 0.2, "mean_absolute_difference_in_changes_between_members_as_percent_of_their_mean_size": 7.7}}}, {"quantity": "1000 over the mean static permittivity", "methods_and_checks": ["DFT in VASP at 0 K, in small ordered cells, from structures that the learned potential PET-MAD proposed. Each functional has its own relaxations. A ferroelectric cell's permittivity is that of one frozen domain. So a dopant or strain that makes it more polar can lower it here, and yet raise it at room temperature, by bringing the Curie point nearer. No such permittivity has a check against measurements. Of the checks against measurements that bear on such cells, r²SCAN+rVV10 passed 1 and missed 4, as the members' records say. It missed the check of changes with doping and alloying. A doped cell is one arrangement in one shape of cell, either of which can decide the sign of a change. Undoped rutile TiO₂ is much too soft here. Its permittivity in r²SCAN+rVV10 is about 270 along a and 440 along c, against a measured 90 and 167 at room temperature, and 115 and 251 at 4 K (Samara and Peercy). So it probably turns polar too readily with strain or dopants. In PBEsol even the stress-free crystal distorts, by its vibration at (½, ½, ¼), which the real one doesn't."], "members": [{"member": "−2%", "note": "As the cell repeats, its added Al atoms form endless sheets of sites under 4.7 Å apart. By formal charges, its ions' shifts give a polarisation in µC/cm² of 10.3 in r²SCAN+rVV10, 11.6 in PBEsol and 9.7 in the LDA.", "r²SCAN+rVV10": 24.3, "PBEsol": 22.9, "LDA": 23.7}, {"member": "−1%", "note": "As the cell repeats, its added Al atoms form endless sheets of sites under 4.7 Å apart. By formal charges, its ions' shifts give a polarisation in µC/cm² of 11.2 in r²SCAN+rVV10, 12.5 in PBEsol and 10.4 in the LDA.", "r²SCAN+rVV10": 24.1, "PBEsol": 22.6, "LDA": 23.4}, {"member": "0%", "note": "As the cell repeats, its added Al atoms form endless sheets of sites under 4.7 Å apart. By formal charges, its ions' shifts give a polarisation in µC/cm² of 12.4 in r²SCAN+rVV10, 13.7 in PBEsol and 11.5 in the LDA.", "r²SCAN+rVV10": 23.8, "PBEsol": 22.1, "LDA": 23.1}, {"member": "+1%", "note": "As the cell repeats, its added Al atoms form endless sheets of sites under 4.7 Å apart. By formal charges, its ions' shifts give a polarisation in µC/cm² of 13.8 in r²SCAN+rVV10, 15 in PBEsol and 12.7 in the LDA.", "r²SCAN+rVV10": 23.2, "PBEsol": 21.2, "LDA": 22.7}, {"member": "+2%", "note": "As the cell repeats, its added Al atoms form endless sheets of sites under 4.7 Å apart. By formal charges, its ions' shifts give a polarisation in µC/cm² of 15.3 in r²SCAN+rVV10, 16.6 in PBEsol and 14.2 in the LDA. Its own record lists a doubt.", "r²SCAN+rVV10": 22.1, "PBEsol": 19.9, "LDA": 21.8}], "agreement": {"margin": 0.4, "all methods": {"on_each_member's_sign": {"agree": 5, "disagree": 0}, "on_each_pair's_order": {"agree": 7, "disagree": 0, "too_close_to_tell": 3}}, "PBEsol against r²SCAN+rVV10": {"on_each_member's_sign": {"agree": 5, "disagree": 0}, "on_each_pair's_order": {"agree": 8, "disagree": 0, "too_close_to_tell": 2}, "mean_difference": -1.76, "mean_absolute_difference_as_percent_of_the_mean_size": 7.5, "mean_absolute_difference_in_changes_between_members_as_percent_of_their_mean_size": 39.6}, "LDA against r²SCAN+rVV10": {"on_each_member's_sign": {"agree": 5, "disagree": 0}, "on_each_pair's_order": {"agree": 7, "disagree": 0, "too_close_to_tell": 3}, "mean_difference": -0.56, "mean_absolute_difference_as_percent_of_the_mean_size": 2.4, "mean_absolute_difference_in_changes_between_members_as_percent_of_their_mean_size": 18.9}}}, {"quantity": "the permittivity between fields of ±1 MV/cm normal to the film", "methods_and_checks": ["DFT in VASP at 0 K, in small ordered cells, from structures that the learned potential PET-MAD proposed. Each functional has its own relaxations. Of the checks against measurements that bear on such cells, r²SCAN+rVV10 passed none and missed 1, as the members' records say. A doped cell is one arrangement in one shape of cell, either of which can decide the sign of a change."], "members": [{"member": "−2%", "note": "As the cell repeats, its added Al atoms form endless sheets of sites under 4.7 Å apart.", "r²SCAN+rVV10": 56.8, "PBEsol": 63.5, "LDA": 56.7}, {"member": "−1%", "note": "As the cell repeats, its added Al atoms form endless sheets of sites under 4.7 Å apart.", "r²SCAN+rVV10": 57.3, "PBEsol": 64.4, "LDA": 57.3}, {"member": "0%", "note": "As the cell repeats, its added Al atoms form endless sheets of sites under 4.7 Å apart.", "r²SCAN+rVV10": 58.1, "PBEsol": 65.8, "LDA": 58.0}, {"member": "+1%", "note": "As the cell repeats, its added Al atoms form endless sheets of sites under 4.7 Å apart.", "r²SCAN+rVV10": 59.5, "PBEsol": 68.1, "LDA": 59.3}, {"member": "+2%", "note": "As the cell repeats, its added Al atoms form endless sheets of sites under 4.7 Å apart. Its own record lists a doubt.", "r²SCAN+rVV10": 62.2, "PBEsol": 71.6, "LDA": 61.5}], "agreement": {"margin": 1.8, "all methods": {"on_each_member's_sign": {"agree": 5, "disagree": 0}, "on_each_pair's_order": {"agree": 6, "disagree": 0, "too_close_to_tell": 4}}, "PBEsol against r²SCAN+rVV10": {"on_each_member's_sign": {"agree": 5, "disagree": 0}, "on_each_pair's_order": {"agree": 6, "disagree": 0, "too_close_to_tell": 4}, "mean_difference": 7.9, "mean_absolute_difference_as_percent_of_the_mean_size": 13.4, "mean_absolute_difference_in_changes_between_members_as_percent_of_their_mean_size": 53.1}, "LDA against r²SCAN+rVV10": {"on_each_member's_sign": {"agree": 5, "disagree": 0}, "on_each_pair's_order": {"agree": 6, "disagree": 0, "too_close_to_tell": 4}, "mean_difference": -0.22, "mean_absolute_difference_as_percent_of_the_mean_size": 0.4, "mean_absolute_difference_in_changes_between_members_as_percent_of_their_mean_size": 11.5}}}, {"quantity": "the gap, in eV", "methods_and_checks": ["DFT in VASP at 0 K, in small ordered cells, from structures that the learned potential PET-MAD proposed. Each functional has its own relaxations, but for the hybrids and any G₀W₀, which are on the r²SCAN+rVV10 structures. Of the checks against measurements that bear on such cells, HSE06 passed 1 and missed none, as the members' records say. A doped cell is one arrangement in one shape of cell, either of which can decide the sign of a change."], "members": [{"member": "−2%", "note": "As the cell repeats, its added Al atoms form endless sheets of sites under 4.7 Å apart.", "r²SCAN+rVV10": 2.62, "PBEsol": 2.21, "LDA": 2.19, "HSE06": 3.87, "dielectric-dependent hybrid": 3.81}, {"member": "−1%", "note": "As the cell repeats, its added Al atoms form endless sheets of sites under 4.7 Å apart.", "r²SCAN+rVV10": 2.59, "PBEsol": 2.19, "LDA": 2.16, "HSE06": 3.83, "dielectric-dependent hybrid": 3.8}, {"member": "0%", "note": "As the cell repeats, its added Al atoms form endless sheets of sites under 4.7 Å apart.", "r²SCAN+rVV10": 2.57, "PBEsol": 2.17, "LDA": 2.14, "HSE06": 3.8, "dielectric-dependent hybrid": 3.78}, {"member": "+1%", "note": "As the cell repeats, its added Al atoms form endless sheets of sites under 4.7 Å apart.", "r²SCAN+rVV10": 2.55, "PBEsol": 2.16, "LDA": 2.12, "HSE06": 3.78, "dielectric-dependent hybrid": 3.78}, {"member": "+2%", "note": "As the cell repeats, its added Al atoms form endless sheets of sites under 4.7 Å apart. Its own record lists a doubt.", "r²SCAN+rVV10": 2.54, "PBEsol": 2.16, "LDA": 2.11, "HSE06": 3.77, "dielectric-dependent hybrid": 3.79}], "agreement": {"margin": 0.02, "all methods": {"on_each_member's_sign": {"agree": 5, "disagree": 0}, "on_each_pair's_order": {"agree": 2, "disagree": 0, "too_close_to_tell": 8}}, "PBEsol against r²SCAN+rVV10": {"on_each_member's_sign": {"agree": 5, "disagree": 0}, "on_each_pair's_order": {"agree": 5, "disagree": 0, "too_close_to_tell": 5}, "mean_difference": -0.396, "mean_absolute_difference_as_percent_of_the_mean_size": 15.4, "mean_absolute_difference_in_changes_between_members_as_percent_of_their_mean_size": 35.0}, "LDA against r²SCAN+rVV10": {"on_each_member's_sign": {"agree": 5, "disagree": 0}, "on_each_pair's_order": {"agree": 7, "disagree": 0, "too_close_to_tell": 3}, "mean_difference": -0.43, "mean_absolute_difference_as_percent_of_the_mean_size": 16.7, "mean_absolute_difference_in_changes_between_members_as_percent_of_their_mean_size": 0.0}, "HSE06 against r²SCAN+rVV10": {"on_each_member's_sign": {"agree": 5, "disagree": 0}, "on_each_pair's_order": {"agree": 7, "disagree": 0, "too_close_to_tell": 3}, "mean_difference": 1.24, "mean_absolute_difference_as_percent_of_the_mean_size": 48.0, "mean_absolute_difference_in_changes_between_members_as_percent_of_their_mean_size": 25.0}, "dielectric-dependent hybrid against r²SCAN+rVV10": {"on_each_member's_sign": {"agree": 5, "disagree": 0}, "on_each_pair's_order": {"agree": 2, "disagree": 0, "too_close_to_tell": 8}, "mean_difference": 1.22, "mean_absolute_difference_as_percent_of_the_mean_size": 47.3, "mean_absolute_difference_in_changes_between_members_as_percent_of_their_mean_size": 70.0}}}]}